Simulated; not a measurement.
{"formula": "C7H6FNS", "space_group": "P-1", "property": "effective masses", "method": {"name": "r²SCAN+rVV10 without spin–orbit coupling or phonons, as the bare bands' conductivity masses, averaged over each edge's carriers at 300 K", "program": "The DFT code and BoltzTraP2 26.3.1", "known_error": "We have no test on crystals of molecules or on bands as narrow as its electrons', whose masses depend strongly on the functional, and whose real carriers often hop as small polarons."}, "notes": ["A carrier's mass is the harmonic mean over directions.", "The distance to the next band is the least at one k-point, among the states within 0.1 eV of the edge.", "Values are capped at 50 mₑ. A heavier mass is only rough, and the interpolation's noise can make it far too light.", "Coordinates of k are in the reciprocal axes of the conventional cell.", "The remaining notes are on the crystal's structure and ground state.", "In a crystal of molecules, the gap in r²SCAN+rVV10 was typically 35 to 45% narrower than by G₀W₀ in our tests."], "structure": {"cell": {"a": 3.832, "b": 10.817, "c": 15.825, "alpha": 94.52, "beta": 96.68, "gamma": 89.35}, "sites": [["C", "2i", 0.0159, 0.1865, 0.2841], ["C", "2i", 0.0388, 0.9502, 0.8457], ["C", "2i", 0.0537, 0.7841, 0.6265], ["C", "2i", 0.093, 0.926, 0.7608], ["C", "2i", 0.1291, 0.1385, 0.1154], ["C", "2i", 0.1836, 0.2733, 0.2419], ["C", "2i", 0.2428, 0.2502, 0.1575], ["C", "2i", 0.2487, 0.452, 0.8493], ["C", "2i", 0.3127, 0.425, 0.7653], ["C", "2i", 0.3531, 0.3672, 0.9083], ["C", "2i", 0.4237, 0.7697, 0.1974], ["C", "2i", 0.4495, 0.7172, 0.3481], ["C", "2i", 0.4756, 0.3134, 0.7408], ["C", "2i", 0.4802, 0.7431, 0.113], ["H", "2i", 0.1257, 0.9671, 0.6074], ["H", "2i", 0.1278, 0.0355, 0.8817], ["H", "2i", 0.1143, 0.5361, 0.8691], ["H", "2i", 0.193, 0.8616, 0.522], ["H", "2i", 0.2324, 0.9944, 0.731], ["H", "2i", 0.2234, 0.4901, 0.7183], ["H", "2i", 0.2727, 0.3592, 0.2771], ["H", "2i", 0.2945, 0.855, 0.2168], ["H", "2i", 0.38, 0.3156, 0.125], ["H", "2i", 0.3594, 0.6401, 0.4568], ["H", "2i", 0.3968, 0.8057, 0.0644], ["H", "2i", 0.4336, 0.5339, 0.3733], ["N", "2i", 0.1266, 0.8777, 0.5827], ["N", "2i", 0.4198, 0.6238, 0.3958], ["S", "2i", 0.0499, 0.637, 0.5826], ["S", "2i", 0.403, 0.865, 0.387], ["F", "2i", 0.1886, 0.1147, 0.0333], ["F", "2i", 0.2859, 0.3925, 0.9895]], "relaxed_in": "r²SCAN+rVV10", "starting_structure": "a measured one from the Crystallography Open Database"}, "values": {"electron_mass_mₑ": 5.8, "electron_masses_by_direction_mₑ": {"at 10° from a": 2.8, "at 10° from b": 6.7, "at 3° from the normal to the ab plane": "over 50"}, "electron_density_of_states_mass_mₑ": 5.2, "effective_density_of_conduction_states_at_300_K_per_cm3": 3e+20, "conduction_bottom_at": "near k = (0.46, 0.21, −0.27)", "distance_to_the_next_conduction_band_eV": 0.06, "hole_mass_mₑ": 2.0, "hole_masses_by_direction_mₑ": {"at 6° from a": 0.95, "at 6° from b": 2.1, "normal to the ab plane": "over 50"}, "hole_density_of_states_mass_mₑ": 2.8, "effective_density_of_valence_states_at_300_K_per_cm3": 1.2e+20, "valence_top_at": "zone-boundary point k = (0, 0, 0.5)", "distance_to_the_next_valence_band_eV": 0.01}, "ground_state": {"method": "r²SCAN+rVV10", "program": "dft", "energy_above_hull_meV_per_atom": 233, "magnetic_order": "none"}, "notes_on_the_results": {"notes": ["Electrons, whose edge lies at a point near k = (0.46, 0.21, −0.27): 2.83 mₑ at 10° from a, 6.65 at 10° from b and 72 at 3° from the normal to the ab plane, with a harmonic mean of 5.79. Their density-of-states mass, with all bands and valleys, is 5.21 mₑ. At the edge's own wavevector, the next band lies 0.18 eV higher. Among the states within 0.1 eV of the edge, that vertical distance falls to about 0.06 eV.", "Holes, whose edge lies at the zone-boundary point k = (0, 0, 0.5): 0.95 mₑ at 6° from a, 2.10 at 6° from b and 840 normal to the ab plane, with a harmonic mean of 1.96. Their density-of-states mass, with all bands and valleys, is 2.83 mₑ. At the edge's own wavevector, the next band lies 0.03 eV lower. Among the states within 0.1 eV of the edge, that vertical distance falls to about 0.01 eV.", "The remaining notes are on the crystal's structure and ground state.", "Its volume ends 8% smaller than in the measured structure from which it began. The calculation leaves out thermal and zero-point expansion."]}, "run_times": {"this_property": ["r²SCAN+rVV10 single point with band energies, 6 runs (64 atoms, 20 k-points): from 16 s (bands at 1 k-point) to 2.7 min (bands at 320 k-points) on 16 vCPUs (Intel Xeon), summing to 7.4 min.", "BoltzTraP2, band interpolation and Boltzmann transport (64 atoms, 9 bands, 571 irreducible k-points): 5 s on 4 vCPUs (Intel Xeon).", "Together these used 2.0 vCPU-hours."]}}